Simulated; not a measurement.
{"formula": "ZnBe3O4", "space_group": "I-42m", "property": "quasiparticle band gap", "method": {"name": "G₀W₀ from r²SCAN with the DFT code's correction for the incomplete basis and the self-energy's off-diagonal terms, without phonons or spin–orbit coupling, but for the values that name the coupling", "program": "The DFT code, with the basis correction and the off-diagonal terms from", "known_error": "In our tests on 8 compounds of Zn, G₀W₀ from r²SCAN with the basis correction and the self-energy's diagonal alone missed 4 measured band gaps by 0.3 eV on average (by 11% in the median) and by 0.6 at worst, and was too wide in 3 and too narrow in 1. It lay from 0.13 eV below to 1.20 eV above the 4 measured optical gaps, which excitons can lower, and differed from them by 18% in the median. Spin–orbit coupling was included in those tests. This record also has the off-diagonal terms, which usually narrow the gaps of Zn's oxides. With them and with spin–orbit coupling, in 3 compounds of Zn, G₀W₀ from r²SCAN missed 3 measured band gaps by 0.2 eV on average (by 9% in the median) and by 0.3 at worst, and was too wide in 2 and too narrow in 1."}, "notes": ["For the gap with spin–orbit coupling, each band edge is moved as the coupling moves it in r²SCAN.", "Excitons absorb light below this gap: by some tens of meV in a covalent semiconductor, by up to several tenths of an eV in an oxide, and by 1 to 4 eV where molecular ions or separate groups, such as NO₂⁻ or VO₄³⁻, hold them."], "values": {"band_gap_eV": 7.69, "gap_type": "direct", "valence_top_at": "Γ", "conduction_bottom_at": "Γ", "least_direct_gap_eV": 7.69, "numerical_error_eV": 0.25, "quasiparticle_weight_at_valence_top": 0.81, "quasiparticle_weight_at_conduction_bottom": 0.85, "gap_between_the_same_states_in_r²SCAN_eV": 5.16, "gap_between_the_same_states_with_bare_exchange_eV": 15.6, "band_gap_with_spin_orbit_eV": 7.69, "least_direct_gap_with_spin_orbit_eV": 7.69}, "structure": {"cell": {"a": 4.021, "c": 7.839}, "sites": [["Zn", "2a", 0, 0, 0], ["Be", "2b", 0, 0, 0.5], ["Be", "4d", 0, 0.5, 0.25], ["O", "8i", 0.2209, 0.2209, 0.3631]], "relaxed_in": "r²SCAN", "starting_structure": "a calculated one from the Materials Project"}, "ground_state": {"method": "r²SCAN", "program": "dft", "energy_above_hull_meV_per_atom": 83, "band_gap_eV": 5.16, "magnetic_order": "none"}, "notes_on_the_results": {"notes": ["On 128 k-points, with the screening and the empty bands cut off at 100 eV, G₀W₀'s gap is an unconverged 7.20 eV between the two states that form the edges with the basis correction, but before the bands mix. Extrapolating the mesh, from 32 and 128 points, changes that by −0.01 eV. The DFT code's own correction for the incomplete basis, taken from two further runs on that finer mesh, one without it and one with it and with the program's own choice of bands and screening cutoff, changes it by +0.57 eV. The self-energy's off-diagonal terms, which let the bands mix, are from one more run on that mesh, and change the gap by −0.07 eV. The numerical error is about ±0.25 eV, mostly from the basis. The basis's share of that error isn't measured for this crystal, but is taken as 40% of the correction, and at least 0.25 eV. That of the mixing isn't estimated, and is left out.", "Leaving out phonons usually makes so wide a gap wider than the real one, but G₀W₀ itself can fall short here, and the two errors then partly cancel: against measured gaps with the phonons' narrowing removed, G₀W₀ from r²SCAN (with an extrapolated basis) was 0.3 eV too narrow in MgO and 0.9 in LiF.", "Where r²SCAN mixes Zn's filled 3d levels into the valence top, the off-diagonal terms can undo part of that and raise the top, though no second code has checked by how much.", "The weights Z, the gaps between the same states and any remark on the bands' order are for the states before they mix.", "The compact d levels of Zn converge very slowly with the basis in GW, so where they form a band edge, the gap rests on the DFT code's correction for that basis, and may be off by a few tenths of an eV. Its accuracy isn't established for Zn, where the error may be larger.", "Spin–orbit coupling changes r²SCAN's gap by under 0.02 eV.", "The quasiparticle equation is linearised, but for the off-diagonal terms' effect, which is the difference between its roots with and without them. The weights Z are from the runs without the basis correction.", "The DFT code gives the quasiparticle levels and their correction for the basis, and our own scripts extrapolate them in k-points and interpolate them onto a denser mesh of k-points."]}, "run_times": {"this_property": ["G₀W₀@r²SCAN quasiparticle energies with their ground state, 2 runs (8 atoms, 165 bands, 100 eV screening cutoff): 8 s (32 k-points) and 16 s (128 k-points) on 4 vCPUs (AMD EPYC).", "r²SCAN single point with band energies (8 atoms, 128 k-points, bands at 15 k-points): 5 s on 4 vCPUs (AMD EPYC).", "G₀W₀@r²SCAN quasiparticle energies without the basis correction, with their ground state (8 atoms, 128 k-points, 165 bands, 100 eV screening cutoff): 60 s on 4 vCPUs (Intel Xeon).", "G₀W₀@r²SCAN quasiparticle energies with the basis correction, with their ground state (8 atoms, 128 k-points, 121 bands, 100 eV screening cutoff): 56 s on 4 vCPUs (Intel Xeon).", "G₀W₀@r²SCAN quasiparticle energies with the basis correction and off-diagonal terms, with their ground state (8 atoms, 128 k-points, 121 bands, 100 eV screening cutoff): 34 s on 4 vCPUs (Intel Xeon).", "r²SCAN+SOC single point with band energies (8 atoms, 128 k-points, with a search for the band edges over many further k-points): 8 s on 16 vCPUs (AMD EPYC).", "Together these used 14 vCPU-minutes."]}}